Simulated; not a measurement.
{"formula": "Cu6InO8Cl", "space_group": "Fm-3m", "property": "magnetocrystalline anisotropy and orbital moments", "method": {"name": "r²SCAN with spin–orbit coupling, by second variation with a local stand-in for r²SCAN's exchange–correlation kernel in the spins' response", "program": "dft", "known_error": "On 20 ferromagnetic metals in our tests, given their measured structures and orders, it had the measured easy direction for 15 and the anisotropy constant within a factor of two for 10, but another order can reverse its sign."}, "notes": ["These values belong to the calculated collinear order, which may well not be the real one, and another order would have others.", "The finest k-mesh has 1,536 points, with 110 empty bands and a smearing of 0.1 eV.", "The remaining notes are on the crystal's structure and ground state.", "Without a U, r²SCAN can turn an insulating oxide or halide with moments into a metal.", "r²SCAN can give a metal moments that are too large, or that the real one lacks, and can choose the wrong order."], "caution": "The crystal's structure or ground state is in some doubt; see the notes after the results.", "structure": {"cell": {"a": 9.099}, "sites": [["Cu", "24d", 0, 0.25, 0.25], ["In", "4a", 0, 0, 0], ["Cl", "4b", 0.5, 0.5, 0.5], ["O", "32f", 0.1427, 0.1427, 0.1427]], "relaxed_in": "r²SCAN", "starting_structure": "a calculated one from the Materials Project"}, "values": {"anisotropy_constant_MJ_per_m3": null}, "ground_state": {"method": "r²SCAN", "program": "dft", "energy_above_hull_meV_per_atom": 0, "magnetic_order": "ferrimagnetic", "kind_of_order_is_decided_in_this_method": false}, "notes_on_the_results": {"notes": ["None of the figures below is given as a value, since it is an oxide or a halide that comes out as a metal, which is often false and then spoils the anisotropy.", "Spin–orbit coupling is added to the collinear state by second variation. In r²SCAN the spin moments within atomic spheres are Cu 0.39 and −0.54; O 0.12 and 0.02 μB. The net spin moment gives μ₀M = 0.12 T.", "The easiest direction comes out as c. Spins along [1 −1 0] cost 0.0056 meV per magnetic atom more, and along [110], the hardest, 0.1219. The barrier between the first two is K = 0.028 MJ/m³, to within about 0.009 from the k-points and their smearing. The order has less symmetry than the crystal, and these directions are for one of its domains.", "Orbital moments within atomic spheres, in second variation, with the spins along c and then along [1 −1 0], and positive where parallel to the atom's spin: Cu 0.025 and 0.023 μB.", "In the calculated order, spins are opposed in 1/3 of the Cu–Cu pairs at 3.22 Å and in 1/3 at 4.55 Å. The real crystal's pattern can be another.", "The remaining notes are on the crystal's structure and ground state.", "The magnetic order is undecided, since the lowest states are too close to rank with confidence.", "In its magnetic order, a distortion strains the crystal by up to 0.5% and shifts atoms by up to 0.03 Å, which is averaged out in the structure that is given."]}, "run_times": {"this_property": ["r²SCAN single point with force-theorem magnetic anisotropy, 2 runs (16 atoms, 192 k-points, spin-polarised): 42 s and 2.4 min (1,536-point k-mesh for the non-self-consistent bands) on 16 vCPUs (AMD EPYC).", "pymatgen, Ewald sums of magnetic dipoles: 1 s on 4 vCPUs (Intel Xeon).", "Together these used 49 vCPU-minutes."]}}